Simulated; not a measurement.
{"formula": "Rb4U3Si4O17", "space_group": "C2/m", "property": "relaxed structure and formation energy", "method": {"name": "r²SCAN+U (U = 1 eV on uranium)", "program": "dft", "known_error": "On oxides and halides of Ce and uranium in our tests, it missed measured formation enthalpies by 0.04 eV per atom on average."}, "notes": ["The values with spin–orbit coupling rest on a further run, with no atom moved and the spins started along c. All the others leave it out.", "The hull is built from a list of measured and predicted phases of these elements, in the same method. Most of those were relaxed by a learned potential and then loosely by DFT, which in a few left the potential's cell as it was.", "The energies of the metals with a U, and of O₂, F₂ and Cl₂, each have a shift that is fitted to measured formation enthalpies.", "A label such as Rb1 counts that element's sites, in the structure's order.", "The formation energy is relative to bcc Rb, uranium's fitted energy, diamond Si and O₂'s fitted energy.", "Our list of phases has no other structure of this formula, so none was compared.", "The moments on uranium are the spins alone, without the orbital moment, which opposes the spin and is usually as large or larger. The real moments on uranium, and their order, may be quite different, or they may vanish.", "Uranium has no stable isotope, so this crystal is radioactive.", "Its gap is called direct or indirect in the zone of the magnetic cell, which is twice as large as the crystal's primitive cell and folds its bands.", "The formation energy isn't corrected for spin–orbit coupling.", "In our tests on UO₂, CeO₂ and CeF₃, the gap in r²SCAN+U was about 1 to 3 eV too narrow (against the measured gaps in Chen and Kaltsoyannis, J. Phys. Chem. C 126, 11426, 2022; Lukens et al., Chemical Science, 2023; and Itoh et al., Journal of Luminescence, 2009).", "With spin–orbit coupling a gap in r²SCAN+U is usually too narrow, so it needn't be nearer the real one than the gap without.", "r²SCAN+U can choose the wrong magnetic order, or give one to a crystal that really has none."], "caution": "Some of these results are doubtful; see the notes after them.", "structure": {"cell": {"a": 11.516, "b": 7.557, "c": 11.747, "beta": 108.05}, "sites": [["Rb", "4i", 0.3042, 0, 0.4817], ["Rb", "4i", 0.345, 0, 0.0674], ["U", "2a", 0, 0, 0], ["U", "4i", 0.0554, 0, 0.6869], ["Si", "8j", 0.1578, 0.2951, 0.2365], ["O", "2c", 0, 0, 0.5], ["O", "4i", 0.1074, 0, 0.8667], ["O", "4i", 0.3932, 0, 0.7844], ["O", "8j", 0.0871, 0.2001, 0.3203], ["O", "8j", 0.1281, 0.2061, 0.1054], ["O", "8j", 0.197, 0.2024, 0.69]], "relaxed_in": "r²SCAN+U (U = 1 eV on uranium)", "before_relaxation": {"source": "a guess, made by putting other elements into another crystal's structure, and relaxing or resizing it with learned potentials", "space_group": "C2/m", "cell": {"a": 11.533, "b": 7.526, "c": 11.809, "beta": 107.81}, "sites": [["Rb", "4i", 0.301, 0, 0.4809], ["Rb", "4i", 0.3449, 0, 0.0699], ["U", "2a", 0, 0, 0], ["U", "4i", 0.0512, 0, 0.687], ["Si", "8j", 0.1608, 0.294, 0.2343], ["O", "2c", 0, 0, 0.5], ["O", "4i", 0.0978, 0, 0.8748], ["O", "4i", 0.3886, 0, 0.7871], ["O", "8j", 0.0916, 0.1994, 0.3198], ["O", "8j", 0.1273, 0.202, 0.1038], ["O", "8j", 0.1933, 0.2036, 0.6975]]}}, "values": {"formation_energy_eV_per_atom": -3.124, "energy_above_hull_meV_per_atom": 11, "band_gap_eV": 1.42, "gap_is_direct": true, "least_direct_gap_eV": 1.42, "density_g_per_cm3": 4.92, "volume_Å3_per_atom": 17.36, "magnetic_order": "antiferromagnetic", "kind_of_order_is_decided_in_this_method": true, "net_moment_μB_per_formula_unit": 0.0, "band_gap_with_spin_orbit_eV": 1.05, "dimensions_of_bonding": 3, "is_polar": false, "nearest_neighbours_Å": {"Si–O": 1.62, "U–O": 2.01, "Rb–O": 2.98}, "neighbours": {"Rb1": "9 O at 3.02 to 3.42 Å [1 more O at 3.58 Å]", "Rb2": "6 O (1 at 2.98, 1 at 3.01 and 4 at 3.09 Å) [1 more O at 3.54 Å]", "U1": "6 O (4 at 2.24 and 2 at 2.28 Å) [UO₆ octahedron]", "U2": "6 O at 2.01 to 2.23 Å [UO₆ octahedron, uneven bonds, angles 86 to 94°]", "Si": "4 O (1 at 1.62, 2 at 1.63 and 1 at 1.65 Å) [SiO₄ tetrahedron, angles 106 to 113°]", "O1": "2 U at 2.09 Å (180° apart)", "O2": "2 U at 2.01 and 2.28 Å (132° apart) and 1 Rb at 3.01 Å", "O3": "2 Si at 1.65 Å (140° apart) and 2 Rb at 2.98 and 3.38 Å", "O4 and O5": "1 Si at 1.62 to 1.63 Å, 1 U at 2.21 to 2.24 Å and 2 Rb at 3.03 to 3.21 Å", "O6": "1 Si at 1.63 Å, 1 U at 2.23 Å and 2 Rb at 3.02 and 3.42 Å"}, "shortest_distances_of_other_pairs_Å": {"Si–Si": 3.1, "U–Si": 3.5, "Rb–Si": 3.56, "Rb–U": 3.8, "U–U": 3.92}, "lowest_mixture_of_other_formulas": [{"formula": "Rb2USi3O9", "space_group": "P6_3/m", "share_of_atoms": 0.536, "formation_energy_eV_per_atom": -3.095, "structure_is_by_analogy": true}, {"formula": "Rb3U3Si2O13", "space_group": "P-62c", "share_of_atoms": 0.375, "formation_energy_eV_per_atom": -3.188, "structure_is_by_analogy": true}, {"formula": "RbUO3", "space_group": "Pm-3m", "share_of_atoms": 0.089, "formation_energy_eV_per_atom": -3.158, "structure_is_from": "the Materials Project"}], "energy_above_that_mixture_meV_per_atom": 11}, "notes_on_the_results": {"notes": ["DFT reaches this structure both by itself and after a learned potential has taken the relaxation's first steps. No distortion of lower symmetry was looked for, except any that an order of spins or orbitals brings, so the crystal may be unstable against one.", "Through its 6 O, each U shares corners with 2 U (U–O–U 132 to 180°) and 4 Si. Through its 4 O, Si shares corners with 3 U and 1 Si (Si–O–Si 140°). That count leaves out Rb.", "Occupations of the f shells' natural orbitals, out of 1 for each spin, with U = 1 eV on uranium: U1, majority 0.99, 0.97, 0.13 × 2, 0.07, 0.04 × 2 and minority 0.10 × 2, 0.08, 0.04 × 3, 0.00; U2, majority 1.00, 0.33, 0.19, 0.17, 0.08 × 2, 0.05 and minority 0.22, 0.15, 0.14, 0.08, 0.07, 0.05, 0.00. These 5f orbitals are found without spin–orbit coupling, which would mix them, so the real states are combinations of them.", "The electrons with a U may settle in several states, and this is the lowest that a search found in this cell.", "Its band edges weren't searched for again with spin–orbit coupling, so its gap with that may be too wide."]}, "run_times": {"relaxation_and_ground_state": ["The learned potential PET-OMat, first guess at the structure, which DFT may not use (28 atoms): 22 s on 4 vCPUs (AMD EPYC).", "r²SCAN+U single point, 60 runs: from 17 s (28 atoms, 48 k-points, light settings) to 7.9 min (56 atoms, 49 k-points, spin-polarised) on 16 vCPUs, summing to 1.9 h.", "r²SCAN+U single point (28 atoms, 24 k-points, light settings): 42 s on 4 vCPUs (Intel Xeon).", "r²SCAN+U search for the lowest filling of the orbitals, 2 runs (28 atoms, 9 k-points, spin-polarised, light settings): 16 to 19 min each on 4 vCPUs (Intel Xeon).", "r²SCAN+U search for the lowest filling of the orbitals, 2 runs (56 atoms, 6 k-points, spin-polarised, light settings): 67 s to 1.8 min each on 16 vCPUs (Intel Xeon).", "r²SCAN+U relaxation, 6 runs (spin-polarised): from 64 s (28 atoms, 24 k-points, 3 steps) to 34 min (56 atoms, 24 k-points, 15 steps) on 16 vCPUs, summing to 91 min.", "r²SCAN+U relaxation, 2 runs (56 atoms, spin-polarised): 41 min (48 k-points, 2 steps) and 77 min (24 k-points, 10 steps) on 32 vCPUs (Intel Xeon).", "r²SCAN+U relaxation, with its SCF unconverged, 2 runs (56 atoms, spin-polarised, 4 steps): 12 min (24 k-points) and 43 min (48 k-points) on 16 vCPUs.", "r²SCAN+U single point with band energies, 3 runs (56 atoms, spin-polarised): from 1.8 min (9 k-points, bands at 10 k-points) to 11 min (49 k-points, bands at 51 k-points) on 16 vCPUs (Intel Xeon), summing to 18 min.", "r²SCAN+U+SOC single point with band energies (56 atoms, 9 k-points, bands at 10 k-points): 16 min on 32 vCPUs (Intel Xeon).", "Together these used 149 vCPU-hours."]}}